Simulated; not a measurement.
{"subject": "Segregation of Pd to the coincidence interface of Mo(110) with N-terminated TiN(111)", "series": ["Guests at the coincidence interface of Mo(110) with N-terminated TiN(111), in which the guest changes", "Pd at the interfaces of Mo (bcc), in which the other material or the faces that meet changes"], "method": "Plane-wave PAW r²SCAN, at a cutoff of 510 eV, with no spin–orbit coupling, zero-point energy or entropy. The periodic cell has 174 sites and one guest for every 0.98 nm² of the interface, 7.7 Å from its images. Its size is fixed, and its second interface, whose atoms are held, is 12.5 Å away across the Mo. The learned potential PET-MAD proposed forms at the interface from 42 starts. r²SCAN relaxed 8 of those forms, mostly the likeliest to be lowest. The perfect crystal, in a cell of 128 sites, was searched likewise. The starts had the guest both on sites and in holes, and an atom that it replaces goes to the perfect crystal. A guest beside a vacancy wasn't tried, and a large one may lie lower there. Nor was it tried on the sites of the TiN or inside that, where it may lie lower. Relaxations ran to 0.015 eV/Å, looser than the program's default, on 4 k-points with a Gaussian smearing of 0.25 eV. Each energy is a single point on 27 k-points, at a smearing of 0.15 eV, with a search for lower electronic states, extrapolated to no smearing. In those the program solves a few k-points and interpolates to the rest, which isn't its default, and the search's trials take a coarser mesh. The other cells' meshes are about as dense. The other methods are such single points on r²SCAN's lowest structures, scaled to their own volume of Mo: PBEsol (480 eV, lengths × 0.9932) and RPBE (480 eV, lengths × 1.008). Neighbours are an element's atoms up to 1.25 times as far as its nearest. A segregation energy is a form's energy less that of the guest's lowest form in the perfect crystal, so a negative one means that the interface binds it. Whether the guest would dissolve or precipitate isn't tested.", "known_errors": "In our tests on 6 cases at interfaces, twice the area moved the lowest segregation energy by 0.04 eV on average (8% of the mean size, and at most 0.11 eV), and the change in the work of separation by 0.07 eV on average (8% of the mean size, and at most 0.18 eV). Harder searches on other potentials found a form over 0.05 eV lower, in the bulk or at the interface, in none of 20 random cases, and on the faces in 4 of 20. None of those tests had a compound wire or SiO2. ", "lab_check": "Too few measurements could be compared to pass or fail our segregation energies at interfaces. Against the only one, a loosely measured enthalpy at Al's interface with Al₂O₃, r²SCAN bound the guest too weakly, by 57% of the measured size.", "clean_interface": {"method": "r²SCAN", "surface_cells_of_wire_and_partner": [14, 13], "angle_between_their_shortest_lattice_vectors_deg": 0.8, "wire_strain_percent": 0, "partner_principal_strains_percent": [0.2, -2.7], "wire_thickness_A": 12.5, "partner_thickness_A": 8.9, "wire_atoms_in_a_full_layer": 14, "wire_atoms_added_at_the_interface": -1, "wires_outer_layers": [{"atoms": 13, "spacing_from_the_partners_first_layer_A": 1.27}], "pairs_across_the_interface": {"Mo-N": {"shortest_A": 2.07, "within_2.7_A": {"pairs_per_nm2": 39.7, "mean_A": 2.13}}, "Mo-Ti": {"shortest_A": 2.92, "within_3.77_A": {"pairs_per_nm2": 39.7, "mean_A": 3.05}}}, "work_of_separation_J_m2": 5.24, "parted_face": "The faces keep the interface's own arrangement or number of atoms, so they aren't both perfect.", "work_of_adhesion_against_a_perfect_face_J_m2": 4.75, "work_of_parting_one_layer_within_the_wire_J_m2": 5.84, "found_by": "learned potentials' searches over translations and the number of the wire's atoms, with the lowest forms relaxed in r²SCAN. The orientation and termination were chosen, and the interface was kept sharp."}, "in_the_perfect_crystal": [{"form": "in place of Mo", "r²SCAN": {"site_without_the_guest": {"neighbours": "14 Mo at a mean 2.91 Å", "Voronoi_volume_A3": 15.6}, "guest_to_neighbours_A": {"Mo": [2.78, 2.78, 2.78, 2.78, 2.78, 2.78, 2.78, 2.78, 3.1, 3.1, 3.1, 3.1, 3.1, 3.11]}, "guest_Voronoi_volume_A3": 16.1, "largest_move_of_the_host_A": 0.05, "guest_Bader_charge_e": -0.88, "guest_Hirshfeld_moment_muB": 0.0}, "PBEsol": {"guest_Hirshfeld_moment_muB": 0.0}, "RPBE": {"guest_Hirshfeld_moment_muB": 0.0}}], "at_the_interface": [{"form": "in place of Mo, 3.0 Å from the plane", "such_places_per_nm2": 1.02, "r²SCAN": {"site_without_the_guest": {"neighbours": "13 Mo at a mean 2.89 Å and 3 N at a mean 4.22 Å", "Voronoi_volume_A3": 15.9}, "guest_to_neighbours_A": {"Mo": [2.72, 2.72, 2.78, 2.8, 2.82, 2.82, 2.83, 2.84, 2.86, 2.98, 3.06, 3.18, 3.19], "N": [3.51]}, "guest_Voronoi_volume_A3": 16.2, "largest_move_of_the_host_A": 0.12, "guest_Bader_charge_e": -0.89, "guest_Hirshfeld_moment_muB": 0.0, "segregation_energy_eV": -0.81}, "PBEsol": {"guest_Hirshfeld_moment_muB": 0.0}, "RPBE": {"guest_Hirshfeld_moment_muB": 0.0}}, {"form": "in place of Mo, 3.0 Å from the plane", "such_places_per_nm2": 1.02, "r²SCAN": {"site_without_the_guest": {"neighbours": "13 Mo at a mean 2.89 Å and 2 N at a mean 4.06 Å", "Voronoi_volume_A3": 16.0}, "guest_to_neighbours_A": {"Mo": [2.72, 2.73, 2.78, 2.79, 2.8, 2.8, 2.82, 2.87, 2.88, 2.96, 3.12, 3.15, 3.23], "N": [3.5]}, "guest_Voronoi_volume_A3": 16.3, "largest_move_of_the_host_A": 0.13, "guest_Bader_charge_e": -0.89, "guest_Hirshfeld_moment_muB": 0.0, "segregation_energy_eV": -0.78}}, {"form": "in place of Mo, 2.9 Å from the plane", "such_places_per_nm2": 1.02, "r²SCAN": {"site_without_the_guest": {"neighbours": "13 Mo at a mean 2.89 Å and 3 N at a mean 4.17 Å", "Voronoi_volume_A3": 15.9}, "guest_to_neighbours_A": {"Mo": [2.72, 2.72, 2.76, 2.8, 2.81, 2.82, 2.85, 2.85, 2.88, 2.99, 3.02, 3.15, 3.22], "N": [3.51]}, "guest_Voronoi_volume_A3": 16.2, "largest_move_of_the_host_A": 0.14, "guest_Bader_charge_e": -0.9, "guest_Hirshfeld_moment_muB": 0.0, "segregation_energy_eV": -0.75}}, {"form": "in place of Mo, 3.0 Å from the plane", "such_places_per_nm2": 1.02, "r²SCAN": {"site_without_the_guest": {"neighbours": "13 Mo at a mean 2.90 Å and 3 N at a mean 4.18 Å", "Voronoi_volume_A3": 16.2}, "guest_to_neighbours_A": {"Mo": [2.72, 2.75, 2.75, 2.76, 2.77, 2.82, 2.84, 2.91, 2.92, 2.96, 3.12, 3.18, 3.27], "N": [3.49, 4.36]}, "guest_Voronoi_volume_A3": 16.4, "largest_move_of_the_host_A": 0.18, "guest_Bader_charge_e": -0.88, "guest_Hirshfeld_moment_muB": 0.0, "segregation_energy_eV": -0.71}}, {"form": "in place of Mo, 3.0 Å from the plane", "such_places_per_nm2": 1.02, "r²SCAN": {"site_without_the_guest": {"neighbours": "13 Mo at a mean 2.92 Å", "Voronoi_volume_A3": 16.2}, "guest_to_neighbours_A": {"Mo": [2.7, 2.72, 2.72, 2.77, 2.77, 2.81, 2.86, 2.96, 3.05, 3.09, 3.11, 3.12, 3.27]}, "guest_Voronoi_volume_A3": 16.6, "largest_move_of_the_host_A": 0.16, "guest_Bader_charge_e": -0.89, "guest_Hirshfeld_moment_muB": 0.0, "segregation_energy_eV": -0.57}}, {"form": "in place of Mo, 3.0 Å from the plane", "such_places_per_nm2": 1.02, "r²SCAN": {"site_without_the_guest": {"neighbours": "13 Mo at a mean 2.91 Å", "Voronoi_volume_A3": 16.1}, "guest_to_neighbours_A": {"Mo": [2.69, 2.72, 2.72, 2.77, 2.78, 2.8, 2.86, 3.02, 3.03, 3.04, 3.09, 3.13, 3.24]}, "guest_Voronoi_volume_A3": 16.5, "largest_move_of_the_host_A": 0.1, "guest_Bader_charge_e": -0.89, "guest_Hirshfeld_moment_muB": 0.0, "segregation_energy_eV": -0.55}}, {"form": "in place of Mo, 3.0 Å from the plane (the roomiest site)", "such_places_per_nm2": 1.02, "r²SCAN": {"site_without_the_guest": {"neighbours": "12 Mo at a mean 2.89 Å and 3 N at a mean 4.04 Å", "Voronoi_volume_A3": 16.3}, "guest_to_neighbours_A": {"Mo": [2.71, 2.73, 2.73, 2.78, 2.78, 2.8, 2.84, 2.9, 3.08, 3.09, 3.12, 3.24, 3.25], "N": [3.71, 4.13, 4.13]}, "guest_Voronoi_volume_A3": 16.7, "largest_move_of_the_host_A": 0.2, "guest_Bader_charge_e": -0.88, "guest_Hirshfeld_moment_muB": 0.0, "segregation_energy_eV": -0.49}}, {"form": "in place of Mo, 0.6 Å from the plane (the tightest site)", "such_places_per_nm2": 1.02, "r²SCAN": {"site_without_the_guest": {"neighbours": "3 N at a mean 2.13 Å and 10 Mo at a mean 2.96 Å", "Voronoi_volume_A3": 13.3}, "guest_off_that_site_A": 0.4, "guest_to_neighbours_A": {"N": [2.48, 2.52, 2.54], "Mo": [2.55, 2.56, 2.8, 2.88, 2.93, 2.96, 3.0, 3.0, 3.02, 3.11], "Ti": [3.35, 3.35, 3.36]}, "guest_Voronoi_volume_A3": 14.6, "largest_move_of_the_host_A": 0.14, "guest_Bader_charge_e": -0.46, "guest_Hirshfeld_moment_muB": 0.0, "segregation_energy_eV": 0.53}}], "lowest_form": {"segregation_energy_eV": {"r²SCAN": -0.81, "PBEsol": -0.79, "RPBE": -0.74}, "agreement": "The methods agree on the sign. In r²SCAN, PBEsol and RPBE the interface binds the guest. They span 0.07 eV, or 9% of the largest."}, "cohesion": {"method": "The cell is parted between its two materials by 13 Å of vacuum, with a dipole correction, and relaxed. The change in the work of separation is the guest's energy on the faces less that in its lowest form at the interface (Rice and Wang's measure), so a positive one strengthens it and a negative one embrittles it. This is ideal brittle parting, with no plasticity, and it matters only as far as the guest gathers there. r²SCAN relaxed 8 of the potential's forms on the faces. Some places that would also draw an added Mo atom out of the perfect crystal aren't counted for an added guest. The two materials stay joined at the cell's second interface.", "lab_check": "This sort missed its lab check, of the sign of a guest's effect on adhesion. With the guest in the lowest form that counted on either face, r²SCAN (in some cases r²SCAN+rVV10) had the right sign in 12 of 13 cases where it lowers a measured adhesion, and in 6 of 11 where it raises one (3 of 11 before we found values on oxides' faces unsound, and stopped counting them). With the guest kept on the wire's face those were 9 of 13 and 9 of 11. Most of the measurements are loose, and a bare face can be far more reactive than a real one.", "doubts": ["Some of these results are doubtful; see the notes after them."], "with_the_guest_on_the_face_of_the_wire": {"form": "in place of Mo, in the outermost plane of the face of Mo", "r²SCAN": {"site_without_the_guest": {"neighbours": "8 Mo at a mean 2.81 Å"}, "guest_to_neighbours_A": {"Mo": [2.63, 2.75, 2.78, 2.78, 2.85, 3.0, 3.05, 3.11]}, "largest_move_of_the_host_A": 0.2, "guest_Bader_charge_e": -0.82, "guest_Hirshfeld_moment_muB": 0.0, "change_in_work_function_eV": -0.03, "segregation_energy_eV": -1.95}, "PBEsol": {"guest_Hirshfeld_moment_muB": 0.0}, "RPBE": {"guest_Hirshfeld_moment_muB": 0.0}, "change_in_work_of_separation_eV_per_guest": {"r²SCAN": -1.15, "PBEsol": -1.01, "RPBE": -1.16}}, "with_the_guest_on_the_face_of_the_other_material": {"form": "added, 1.3 Å beyond the outermost plane of the face of TiN", "r²SCAN": {"guest_to_neighbours_A": {"N": [2.09, 2.1, 2.32], "Ti": [2.78, 2.83, 2.85]}, "largest_move_of_the_host_A": 0.1, "guest_Bader_charge_e": 0.64, "guest_Hirshfeld_moment_muB": 0.7, "change_in_work_function_eV": -1.2}, "PBEsol": {"guest_Hirshfeld_moment_muB": 0.56}, "RPBE": {"guest_Hirshfeld_moment_muB": 0.59}}, "notes_on_the_results": {"doubts": ["So its faces are metastable, and the value of a guest that disturbs them is unsure by up to about 1.4 eV."]}}, "structure": {"about": "The lowest form at the interface, relaxed in r²SCAN, in Å, from the guest outwards. The interface is normal to z.", "cell": [[7.276, 2.573, 0.0], [-1.819, 12.863, 0.0], [-0.276, -3.55, 21.373]], "atoms": "Pd 0.00 0.00 0.00; Mo -0.01 -1.57 2.22; Mo -1.04 2.51 -0.09; Mo -2.78 -0.04 -0.10; Mo 0.88 1.22 -2.36; Mo 2.82 -0.03 -0.10; Mo 0.99 -2.64 -0.07; Mo 1.41 1.03 2.23; Mo -1.53 1.03 2.16; Mo -0.94 -1.36 -2.33; Mo 1.72 2.43 -0.08; Mo -1.71 -2.54 -0.11; Mo 1.77 -1.33 -2.29; Mo -1.85 1.19 -2.31; N -0.07 0.20 3.50; Mo 2.93 -1.53 2.24; Mo -2.95 -1.54 2.22; Mo -0.03 3.60 2.18; Mo -0.07 3.76 -2.33; N 1.48 -2.34 3.50; Mo 3.61 1.20 -2.33; N -1.46 -2.35 3.50; Mo -3.75 2.44 -0.08; Mo 3.65 -2.61 -0.10; N 2.88 0.21 3.51; Mo -0.04 -3.92 -2.36; Mo -0.02 -0.08 -4.58; N -2.97 0.20 3.49; N 1.40 2.75 3.50; N -1.51 2.74 3.47; Mo -1.38 -4.12 2.22; Mo 1.65 -4.12 2.22; Ti 1.44 -0.63 4.75; Ti -1.48 -0.63 4.76; Mo 0.79 5.01 -0.08; Mo 2.84 3.60 2.18; Ti -0.06 1.91 4.75; Mo -2.93 3.64 2.19; Mo 2.67 3.76 -2.32; Mo -2.80 3.76 -2.33; Mo -0.95 2.48 -4.54; Mo 2.68 -3.93 -2.34; Mo -0.96 -5.22 -0.14; Mo -2.75 -0.09 -4.55; Mo 2.70 -0.08 -4.58; Mo -2.76 -3.91 -2.34; Mo 0.85 -2.64 -4.57; Mo -1.96 5.03 -0.09; Mo 1.79 2.48 -4.55; Mo 1.73 -5.27 -0.14; Mo -1.86 -2.65 -4.59; Ti 0.06 -3.18 4.75; Ti 2.87 1.92 4.77; Ti -2.98 1.92 4.75; N 0.14 -4.87 3.46; N 0.00 -1.48 5.96; N 1.41 1.08 5.97; N -1.52 1.07 5.97; Mo -3.67 2.47 -4.51; Mo 3.56 -2.63 -4.55; N -0.04 5.35 3.45; Ti -2.89 -3.18 4.75; Ti 3.01 -3.17 4.72; N -2.83 -4.89 3.49; Ti 1.36 4.49 4.73; Ti -1.56 4.50 4.69; Mo 1.47 6.21 2.17; N 3.15 -4.90 3.44; N 2.95 -1.48 5.94; N -2.93 -1.49 5.97; Mo -0.97 6.34 -2.33; Mo 0.86 5.05 -4.51; N -0.10 3.63 5.93; Mo 1.75 6.34 -2.34; N 2.86 5.34 3.47; Mo 0.87 1.23 -6.82; Mo -0.98 -5.21 -4.55; Mo 0.35 -6.64 2.21; Mo -1.88 5.06 -4.52; Mo -0.96 -1.35 -6.87; Mo 1.75 -5.22 -4.54; Mo -1.88 -6.51 -2.34; Mo -1.84 1.21 -6.82; Mo 1.79 -1.37 -6.87; Ti -0.04 0.21 7.25; N -1.38 -4.06 5.92; N 1.57 -4.06 5.89; Mo -2.61 -6.66 2.22; Ti -1.31 -5.75 4.69; N 2.84 3.64 5.95; N -3.03 3.64 5.91; Ti 1.64 -5.77 4.67; Ti 1.51 -2.36 7.17; Mo -0.04 3.75 -6.73; Ti -1.44 -2.37 7.19; Ti 2.90 0.20 7.23; Mo 3.59 1.22 -6.83; Ti -2.97 0.21 7.26; Ti 1.38 2.79 7.23; Mo -0.03 -3.96 -6.80; Ti -1.55 2.78 7.21; Mo 2.60 7.59 -0.12; Mo 2.69 3.76 -6.74; Mo -2.77 3.76 -6.71; Mo 2.69 -3.96 -6.79; N -1.16 -7.48 3.45; Mo -2.75 -3.97 -6.83; N 1.45 -0.65 8.47; N -1.49 -0.64 8.50; N 1.31 6.22 5.89; Ti 0.13 -4.92 7.14; N -0.08 1.93 8.49; N 0.19 -6.64 5.88; Ti -0.15 5.35 7.16; N 0.06 -3.21 8.40; Ti -2.82 -4.94 7.15; Mo 0.10 0.02 -9.14; N 2.86 1.93 8.50; N -3.01 1.93 8.46; Ti 3.07 -4.93 7.13; Mo 2.66 7.64 -4.54; N -2.75 -6.64 5.88; Mo -0.95 6.37 -6.69; Ti 2.79 5.35 7.18; Mo 2.73 -0.14 -8.98; Mo 1.78 6.35 -6.72; N 3.00 -3.21 8.37; Mo 0.80 -2.73 -9.03; N -2.89 -3.21 8.44; Mo -2.61 -0.01 -9.17; Mo -1.88 -2.72 -8.97; Mo -1.05 2.64 -9.14; N 1.33 4.51 8.41; N -1.61 4.52 8.37; Mo 1.84 2.57 -9.12; Ti 0.01 -1.51 9.67; Ti 1.40 1.09 9.71; Ti -2.69 -8.34 4.68; Ti -1.56 1.08 9.77; Mo -3.77 2.39 -8.91; Mo -3.69 6.35 -6.76; Mo 3.51 -2.82 -9.10; Ti 2.96 -1.53 9.64; N -1.33 -5.78 8.34; N 1.61 -5.77 8.33; Ti -2.94 -1.47 9.73; Ti -0.16 3.69 9.60; Mo 0.85 5.04 -8.93; Mo -1.77 5.15 -8.83; Ti -1.26 -7.51 7.14; Ti -1.38 -4.09 9.61; Ti 1.57 -4.08 9.60; Mo -1.00 -5.34 -9.08; N -1.17 1.06 -10.49; N 1.72 1.03 -10.48; Ti 2.79 3.68 9.66; Ti -3.09 3.71 9.57; N 0.36 -1.43 -10.63; N -2.57 -1.48 -10.59; N 0.37 3.64 -10.41; N 3.32 -1.37 -10.63; N -1.00 -3.86 -10.57; N 1.96 -3.79 -10.47; N -2.82 3.86 -10.27; N 3.24 3.60 -10.44; Ti 0.15 -6.59 9.55; Mo 0.00 7.53 -9.05; Ti -2.76 -6.62 9.57; Ti 3.08 -6.58 9.54; Mo 2.83 7.52 -9.01; N -2.73 -8.34 8.34; N 1.47 6.53 -10.38; N -1.40 6.53 -10.42; N -4.26 6.50 -10.47"}, "run_times": ["relaxations with the learned potential PET-MAD, which propose the guest's sites, 3 runs (128 to 174 atoms): 129 to 326 s each on 16 vCPUs (AMD EPYC).", "r²SCAN relaxation, 14 runs (128 to 174 atoms): 151 to 1,452 s each on 8 vCPUs (AMD EPYC, AMD EPYC 9755, Intel Xeon).", "r²SCAN single point, with a search for lower electronic states, in the DFT code, 2 runs (128 to 174 atoms): 35 to 81 s each on one H200.", "r²SCAN single point, with a search for lower electronic states, in the DFT code, 6 runs (128 to 175 atoms): 38 to 143 s each on one H100.", "PBEsol stresses of the perfect crystal, for its lattice, in the DFT code (1 atoms): 5 s on 16 vCPUs (AMD EPYC).", "PBEsol single point, with a search for lower electronic states, in the DFT code, 5 runs (128 to 175 atoms): 29 to 58 s each on one H100.", "PBEsol single point, with a search for lower electronic states, in the DFT code, 2 runs (128 to 174 atoms): 269 to 689 s each on 16 vCPUs (AMD EPYC, Intel Xeon).", "RPBE stresses of the perfect crystal, for its lattice, in the DFT code (1 atoms): 4 s on 16 vCPUs (AMD EPYC).", "RPBE single point, with a search for lower electronic states, in the DFT code, 5 runs (128 to 175 atoms): 20 to 51 s each on one H100.", "RPBE single point, with a search for lower electronic states, in the DFT code, 2 runs (128 to 174 atoms): 164 to 763 s each on 16 vCPUs (AMD EPYC, Intel Xeon).", "r²SCAN single point, with a search for lower electronic states, in the DFT code, 9 runs (174 atoms): 851 to 1,491 s each on 16 vCPUs (AMD EPYC, Intel Xeon, Intel Xeon 6975P-C).", "PBEsol single point, with a search for lower electronic states, in the DFT code, 2 runs (174 atoms): 30 to 34 s each on one H200.", "RPBE single point, with a search for lower electronic states, in the DFT code, 2 runs (174 atoms): 33 to 40 s each on one H200.", "r²SCAN relaxation (174 atoms): 18 s on one H200.", "r²SCAN relaxation, 10 runs (174 to 175 atoms): 357 to 1,609 s each on 16 vCPUs (AMD EPYC, Intel Xeon, Intel Xeon 6975P-C).", "r²SCAN relaxation, 2 runs (174 to 175 atoms): 26 to 44 s each on one H100."]}